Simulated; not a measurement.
{"formula": "Rb3KNa2Br6", "space_group": "C2/m", "property": "spin–orbit splittings at the band edges", "method": {"name": "r²SCAN with spin–orbit coupling", "program": "dft", "known_error": "In our tests on 11 semiconductors with no atom heavier than tellurium, r²SCAN's split-off energies were typically 5% under the measured ones (in Carrier and Wei, arXiv:cond-mat/0403409), while its gaps are usually too narrow, and its spin splittings have had only one test against measurement (Sakano et al., arXiv:1205.3005)."}, "notes": ["The bands, and so the gap, were made self-consistent with spin–orbit coupling, with no atom moved.", "The crystal has an inversion, which with time reversal keeps every level twofold, so no band's spins are split.", "The remaining notes are on the crystal's structure and ground state.", "The gap of a halide in r²SCAN+rVV10 is typically 25 to 35% too narrow, by our tests."], "caution": "Some of these results are doubtful; see the notes after them.", "structure": {"cell": {"a": 20.044, "b": 4.558, "c": 9.247, "beta": 104.35}, "sites": [["Rb", "2a", 0, 0, 0], ["Rb", "4i", 0.3362, 0, 0.6681], ["K", "2c", 0, 0, 0.5], ["Na", "4i", 0.3297, 0, 0.1608], ["Br", "4i", 0.1658, 0, 0.6098], ["Br", "4i", 0.1747, 0, 0.0638], ["Br", "4i", 0.4876, 0, 0.2517]], "relaxed_in": "r²SCAN+rVV10", "starting_structure": "a calculated one from the Alexandria database"}, "values": {"r²SCAN_gap_without_the_coupling_eV": 4.87, "r²SCAN_gap_with_the_coupling_eV": 4.71, "valence_top_at": "Γ", "conduction_bottom_at": "Γ", "valence_spin_splitting_meV": 0, "valence_spin_splitting_coefficient_α_eV_Å": 0, "conduction_spin_splitting_meV": 0, "conduction_spin_splitting_coefficient_α_eV_Å": 0}, "ground_state": {"method": "r²SCAN+rVV10", "program": "dft", "energy_above_hull_meV_per_atom": 28, "magnetic_order": "none"}, "notes_on_the_results": {"notes": ["Without the coupling, the valence edge at Γ has three levels within 24 meV. With it, the second pair of levels there lies 16 meV lower than the first, and the third 221 meV lower. The closest fit to one threefold level has a split-off energy of 213 meV. That doesn't count as a value, since without the coupling another level lies only 180 meV beyond them, and may be among those pairs.", "Without the coupling, the conduction edge isn't a threefold level that lies clear of the other bands, so it gets no split-off energy."]}, "run_times": {"this_property": ["r²SCAN single point, 2 runs (12 atoms): 7 s (24 k-points) and 20 s (96 k-points) on 4 vCPUs (Intel Xeon).", "r²SCAN single point with band energies (12 atoms, 24 k-points, bands at 74 k-points): 11 s on 16 vCPUs (Intel Xeon).", "r²SCAN single point with band energies (12 atoms, 24 k-points, bands at 5 k-points): 10 s on 4 vCPUs (Intel Xeon).", "r²SCAN+SOC single point with band energies (12 atoms, 24 k-points, with a search for the band edges over many further k-points): 24 s on 16 vCPUs (Intel Xeon).", "Together these used 12 vCPU-minutes."]}}